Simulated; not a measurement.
{"formula": "TiPd", "space_group": "Pmma", "property": "relaxed structure and ground state", "method": {"name": "optB88-vdW", "program": "VASP 6.6.1", "in_general": "The crystal is relaxed with density functional theory in VASP, a plane-wave PAW code, using optB88-vdW, a nonlocal van der Waals functional, with spin. DFT starts from a learned potential's guess (PET-MAD or PET-OMat) where that lies near the starting structure, and from the starting structure too where the guess goes far. A few collinear magnetic orders are tried wherever a moment survives, and the relaxation keeps the starting symmetry unless such an order lowers it. All this is at 0 K, for perfectly ordered crystals, without zero-point energy, spin–orbit coupling or a Hubbard U. VASP gives the energies, forces and stresses, and our own optimiser moves the atoms and the cell, with the stress corrected for the finite cutoff."}, "structure": {"cell": {"a": 4.587, "b": 2.785, "c": 4.886}, "sites": [["Ti", "2e", 0.25, 0, 0.2027], ["Pd", "2f", 0.25, 0.5, 0.6899]], "relaxed_in": "optB88-vdW", "starting_structure": "a calculated one from the Materials Project", "before_relaxation": {"space_group": "Pmma", "cell": {"a": 4.57, "b": 2.775, "c": 4.876}, "sites": [["Ti", "2e", 0.25, 0, 0.2025], ["Pd", "2f", 0.25, 0.5, 0.6866]]}}, "values": {"volume_Å3_per_atom": 15.6, "density_g_per_cm3": 8.21, "formation_energy_eV_per_atom": -0.563, "band_gap_eV": 0.0, "magnetic_order": "none"}, "notes_on_the_results": {"notes": ["Relaxed TiPd: space group Pmma, 4 atoms in the primitive cell, 15.60 Å³ per atom, 8.21 g/cm³", "Neighbours: Ti has 8 Pd (4 at 2.73, 2 at 2.76 and 2 at 2.87 Å) and 4 Ti (2 at 2.79 and 2 at 3.03 Å) [anticuboctahedron]. Pd has 8 Ti (4 at 2.73, 2 at 2.76 and 2 at 2.87 Å) and 4 Pd (2 at 2.79 and 2 at 2.95 Å) [anticuboctahedron].", "Formation energy: −0.563 eV per atom, from hcp Ti (space group P6_3/mmc) and fcc Pd (space group Fm-3m, ferromagnetic in optB88-vdW, unlike the real metal).", "Magnetism: no moments. No lower state came from starting with parallel or opposed spins. The first, coarse run had moments, which died in the relaxation.", "Band gap (optB88-vdW): none, so it is a metal. The density of states at the Fermi level, averaged over about 0.1 eV, is 1.15 per eV per atom."]}, "run_times": {"this_calculation": ["VASP, optB88-vdW single point, 9 runs (light settings): from 21 s (4 atoms, 72 k-points, spin-polarised) to 4.6 min (8 atoms, 192 k-points, spin-polarised) on 16 vCPUs, summing to 11 min.", "The learned potential PET-OMat, finite-difference Hessian to precondition DFT's relaxation, 3 runs (4 atoms): 8 to 9 s each on 4 vCPUs (AMD EPYC), summing to 26 s.", "VASP, optB88-vdW relaxation, 3 runs (4 atoms, 3 steps): from 3.0 min (320 k-points, spin-polarised) to 6.0 min (1,728 k-points) on 16 vCPUs, summing to 12 min.", "VASP, optB88-vdW single point with band energies (4 atoms, 672 k-points, bands at 307 k-points): 97 s on 16 vCPUs (Intel Xeon).", "Together these used 6.7 vCPU-hours."]}}